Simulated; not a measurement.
{"formula": "PrVO4", "space_group": "P2_1/c", "property": "band gap", "method": {"name": "HSE06, without phonons or spin–orbit coupling", "program": "our DFT code"}, "notes": ["HSE06's band edges were sought on its k-mesh, at points where the ground state's bands lie at or near their edges, and where its own levels pointed to a narrower gap. So a place that symmetry doesn't fix is usually taken from those bands, and is only rough.", "Real 4f levels can lie within the gap, and absorb light below it.", "Coordinates of k are in the reciprocal axes of the conventional cell.", "The remaining notes are on the crystal's structure and ground state.", "A real form can lie above another if it is made at high pressure or temperature. DFT can also misrank two forms, as r²SCAN puts rutile above anatase, and hcp Co above bcc.", "Pr is calculated as trivalent, with its 4f electrons held in the core, so their moment and levels are left out. Its PAW file is pslibrary's, regenerated with an added f projector that was set by agreement with VASP.", "Pr's filled 4f level can really lie above the anions' bands, and narrow the gap greatly. Pr₂O₃'s measured optical gap is 3.9 eV (quoted by Boust et al., arXiv:2110.00400), while in our test HSE06 gave 5.3 with Pr's 4f shell frozen."], "caution": "The crystal's structure or ground state is in some doubt; see the notes after the results.", "structure": {"cell": {"a": 6.678, "b": 7.239, "c": 8.34, "beta": 125.81}, "sites": [["Pr", "4e", 0.1771, 0.1544, 0.2774], ["V", "4e", 0.3148, 0.6636, 0.1996], ["O", "4e", 0.1141, 0.6546, 0.6129], ["O", "4e", 0.1777, 0.0034, 0.7525], ["O", "4e", 0.3471, 0.6039, 0.0194], ["O", "4e", 0.3878, 0.2185, 0.115]], "relaxed_in": "r²SCAN", "starting_structure": "a calculated one from the Materials Project"}, "values": {"band_gap_eV": 5.1, "gap_type": "indirect", "valence_top_at": "zone-boundary point k = (0.5, 0, 0)", "conduction_bottom_at": "near k = (0.34, 0.34, 0.09)", "least_direct_gap_eV": 5.18, "least_direct_gap_at": "near k = (0.32, 0.17, 0.2)"}, "measured": ["Measured on PrVO4 (I41/amd): band gap 3.06 eV (optical absorption)."], "ground_state": {"method": "r²SCAN", "program": "our DFT code", "energy_above_hull_meV_per_atom": 22, "band_gap_eV": 3.89, "magnetic_order_without_4f_moments": "none"}, "notes_on_the_results": {"notes": ["The remaining notes are on the crystal's structure and ground state.", "The crystal lies 22 meV per atom above another structure of this formula, one from the Materials Project in space group I4_1/amd."], "on_the_method": {"known_error": "In our tests on 35 oxides of early transition metals to which it gave over 4 eV, HSE06's gap was always wider than the measured one, mostly an edge of absorption, by 1.0 eV on average."}}, "run_times": {"this_property": ["Our DFT code, HSE06 single point with band energies (24 atoms, 20 k-points, bands at 9 k-points): 3.7 min on 16 vCPUs (AMD EPYC)."]}}